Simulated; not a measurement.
{"formula": "CuTiSnS4", "space_group": "Imma", "property": "orbital make-up of the electronic states", "method": {"name": "r²SCAN, with Löwdin's projections of the states", "program": "our DFT code", "known_error": "In our tests on 61 crystals, our DFT code and VASP agreed within 0.05 eV on a centre and 1 point on a share nine times in ten, but another choice of orbitals often changes a share by 10 to 60% of itself, and typically moves a centre by 0.1 eV, or by 0.3 for an early metal's d and 0.7 for a metal's p."}, "notes": ["Our DFT code projects the states on free atoms' orbitals, made orthogonal by Löwdin's method, and our own script averages over energy, so counts and shares are approximate.", "A shell's centre is the mean energy of the middle 80% of its filled states, over all its element's atoms, and its marks are the means around their 10% and 90% points. Its count includes its share of the bonds, so a formally empty shell has one too.", "Energies are from the Fermi level, and states are counted down to −12 eV, or −17 for Ti 3d, Sn 5s, Sn 5p and S 3p. A shell may have gaps between its marks, so its centre is a mean and needn't be a level. Weight in a distant band can pull a mark far out, and the centre too.", "Densities of states are of both spins, and are converged to about 5%, except beside narrow peaks and in dips. Those at the Fermi level are averaged over about 0.1 eV, so beside a steep edge they take in its tail.", "The rest of the states lies in shells that aren't named, such as most elements' outer s, or in no orbital, as between the atoms. Most metals' empty p shells aren't projected on, so their neighbours' counts and shares take in part of that weight.", "These states are calculated without spin–orbit coupling, which would split Sn 5p.", "The remaining notes are on the crystal's structure and ground state.", "Without a U, r²SCAN can turn an insulating sulfide or selenide with moments into a metal, as r²SCAN did GaV₄S₈ in our tests, though most such metals had no gap in HSE06 either."], "caution": "The crystal's structure or ground state is in some doubt; see the notes after the results.", "values": {"filled_shells": {"Cu 3d": {"electrons_per_atom": 9.7, "centre_eV": -2.24, "lower_mark_eV": -4.1, "upper_mark_eV": -1.2}, "Ti 3d": {"electrons_per_atom": 2.6, "centre_eV": -2.98, "lower_mark_eV": null, "upper_mark_eV": -0.2}, "Sn 5s": {"electrons_per_atom": 1.4, "centre_eV": -7.75, "lower_mark_eV": -14.5, "upper_mark_eV": -1.0}, "Sn 5p": {"electrons_per_atom": 1.9, "centre_eV": null, "lower_mark_eV": null, "upper_mark_eV": -2.9}, "S 3p": {"electrons_per_atom": 4.7, "centre_eV": -3.9, "lower_mark_eV": -6.2, "upper_mark_eV": -1.6}}, "states_at_the_fermi_level_per_eV_per_atom": 0.28, "mean_states_per_eV_per_atom_in_ranges_from_the_fermi_level": {"−1.5 to 0 eV": 0.47, "−0.3 to 0 eV": 0.31, "0 to 0.3 eV": 0.35, "0 to 1.5 eV": 0.49}, "shares_at_the_fermi_level_percent": {"Ti 3d": 57, "S 3p": 20, "Sn 5s": 13, "Cu 3d": 4, "Sn 5p": 1, "the rest": 5}, "states_at_the_fermi_level_per_eV_per_atom_of_its_element": {"Cu 3d": 0.079, "Ti 3d": 1.14, "Sn 5s": 0.26, "Sn 5p": 0.022, "S 3p": 0.1}}, "structure": {"cell": {"a": 7.121, "b": 7.367, "c": 10.431}, "sites": [["Cu", "4e", 0, 0.25, 0.6298], ["Ti", "4c", 0.25, 0.25, 0.25], ["Sn", "4a", 0, 0, 0], ["S", "8h", 0, 0.0141, 0.2491], ["S", "8i", 0.2427, 0.25, 0.4842]], "relaxed_in": "r²SCAN", "starting_structure": "a calculated one from the Materials Project"}, "ground_state": {"method": "r²SCAN", "program": "our DFT code", "energy_above_hull_meV_per_atom": 21, "magnetic_order": "antiferromagnetic"}, "notes_on_the_results": {"notes": ["Part of Sn 5p lies far down, among the s bands, which pull its lower mark down to −14.1 eV, and can pull its centre too, which comes out at −7.13 eV, so neither is given as a value.", "Part of Ti 3d lies far down, among the s bands, which pull its lower mark down to −8.0 eV, so that isn't given as a value.", "Within 1.5 eV of the Fermi level the density of states, per eV and atom and averaged over about 0.1 eV, is highest (1.02) at −1.30 eV. It stays above half of that from −2.28 to −0.88 eV, which reaches beyond those 1.5 eV. Within 1.5 eV of the Fermi level it is lowest (0.067) at −0.65 eV.", "The remaining notes are on the crystal's structure and ground state.", "DFT often gives a metal weak moments that the real one lacks, so this one's may not be real."]}, "run_times": {"this_property": ["Our DFT code, r²SCAN single point with density of states (28 atoms, 100 k-points, 567-point k-mesh for the density of states, spin-polarised): 1.7 min on 16 vCPUs (AMD EPYC)."]}}